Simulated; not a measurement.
{"subject": "Diffusion of one W adatom on Cu(111) with Sn in a quarter of its top layer", "series": ["Adatoms on Cu(111) with Sn in a quarter of its top layer, in which the adatom changes", "W adatoms on Cu(111), with a solute in a quarter of its top layer, in which the solute changes"], "substrate": "The cell has Cu₆₀Sn₄ and one adatom, in 10.07 × 10.07 Å at 60°, and is 21.7 Å high. It was cut from the fcc crystal (a = 3.561 Å in r²SCAN+rVV10), with close-packed rows along x, and its lowest 32 atoms are held. The added element's arrangement is a chosen model, p(2×2), and wasn't compared with others, such as mixed, clustered or misfitted ones. The clean slab was relaxed in each semilocal method, also from one random shake, which found nothing lower by over 0.02 eV. No other reconstruction was tried, whatever the real face does.", "method": {"r²SCAN+rVV10": "Plane-wave PAW in our DFT code, with a cutoff of 450 eV (the middle of a smooth one), 3 × 3 k-points centred on Γ, Gaussian smearing of 0.15 eV extrapolated to zero, and a dipole correction. Spin is collinear, with a free moment. Each site and saddle is converged to 0.03 eV/Å on DFT's own forces, and each saddle's DFT curvature along its path is negative or nearly zero, unless a doubt says otherwise. Forces had an SCF tolerance of 1e-6 eV an atom, which is looser than the default. Each energy had the default, and the program's search for lower electronic states.", "PBEsol": "Converged in the same way at its own lattice constant (+0.1%), with a cutoff of 420 eV. Its points began at r²SCAN+rVV10's, and it had no search of its own for other sites or paths.", "RPBE": "Converged in the same way at its own lattice constant (+3.2%), with a cutoff of 420 eV. Its points began at r²SCAN+rVV10's, and it had no search of its own for other sites or paths.", "search": "The learned potential PET-MAD-S v1.6.0 and then PET-OMat-S v1.0.0, corrected to this case's 33 r²SCAN+rVV10 points, proposed the structures. From 10 unlike places it found 2 sites and traced 1 path between sites, and 5 exchanges with one surface atom, of which DFT followed the lowest if it came within about 0.6 eV of the hops. Every energy here is DFT's, but which sites a saddle joins, and the stability of each point in other directions, rest on that corrected potential.", "left_out": "The energies have no zero-point or thermal part, and no spin–orbit coupling. The cell is neutral, and the surface has no defects but those named."}, "known_errors": ["No measurement on a strained, capped, alloyed or partly covered metal was compared. Against 87 measured barriers on flat faces, mostly of metals, r²SCAN+rVV10's median error is 26% (0.08 eV), more often too high than too low, which misses our mark of 20%. Between cases that share an adatom or a substrate and differ by over 0.1 eV, it has the right order in 169 of 186 pairs, with a mean error of 47% of the mean difference. The measurements have errors too, and those of different laboratories sometimes differ severalfold. On the 67 that all three have, the median errors are 25% in r²SCAN+rVV10, 26% in PBEsol and 19% in RPBE.", "Against 26 measured adsorption energies of metal atoms, nearly all on metals, r²SCAN+rVV10's median error is 26% (0.53 eV; always guessing the measured median gives 15%), and it binds too strongly in 21. That misses our mark of 10%.", "A harder search from other starts, begun on another potential, was made for 24 random cases of this sort. It changed none of 31 barriers by over 0.03 eV, and 2 more had a value in only one of the searches. Rearranged structures are only met by chance, and it met one over 0.1 eV below the usual search's lowest in 1 of those cases. In one its lowest site was 1.6 eV (20%) higher.", "In 15 random cases on flat metals, two more layers with a finer k-mesh and more vacuum changed barriers by a mean of 0.01 eV (2% of their mean size) and at most 0.03 eV, and adsorption energies by a mean of 0.04 eV (1% or less of their mean size) and at most 0.14 eV. In 1 case the larger cell gave no barrier. In one more the two cells' lowest sites were unlike structures, 2.8 eV apart.", "In 11 random cases on flat metals, a wider cell changed barriers by a mean of 0.01 eV (3% of their mean size) and at most 0.07 eV, and adsorption energies by a mean of 0.04 eV (1% of their mean size) and at most 0.11 eV. In one more the two cells' lowest sites were unlike structures, 1.1 eV apart."], "meanings": "An adsorption energy is from the clean slab and the free atom, and is negative where the atom binds. A barrier for hopping is the highest saddle on the lowest route that was found from the adatom's lowest site to a copy of it, less that site's energy. A structure counts as rearranged, and not as a site, if an atom of the slab has left its place, or if the adatom lies over 2 Å below where it would touch the slab from above (by covalent radii). In an exchange the adatom takes a surface atom's place, and that atom becomes the adatom. Its barrier also counts from the lowest site.", "doubts": ["Some of these results are doubtful; see the notes after them."], "energies_eV": {"barrier for hopping, in the easiest direction": {"r²SCAN+rVV10": 0.493, "PBEsol": 0.626, "RPBE": 0.459}, "barrier for exchange with a surface atom": {"r²SCAN+rVV10": 0.969, "PBEsol": 1.016, "RPBE": 0.811}, "adsorption energy": {"r²SCAN+rVV10": -3.63, "PBEsol": -4.376, "RPBE": -3.139}, "energy after an exchange, from the adatom's lowest site": {"r²SCAN+rVV10": -1.458}, "adsorption energy in the rearranged structure": {"r²SCAN+rVV10": -5.175}}, "agreement_between_methods": ["The barrier for hopping spans 0.167 eV among these 3 methods, or 32% of their mean size.", "The adsorption energy spans 1.237 eV among these 3 methods, or 33% of their mean size.", "Of the easiest hop and exchange, the easiest hop is lower in r²SCAN+rVV10, PBEsol and RPBE.", "They agree on the sign of each energy that more than one of them gives."], "second_code": "r²SCAN+rVV10 single points in VASP, on our DFT code's structures in that functional, at 600 eV and with its own PAW datasets, put the barrier for hopping in the easiest direction at 0.504 eV. That is +0.011 eV (+2%) from our DFT code's, and VASP's largest force on a free atom is 0.03 eV/Å.", "rates_per_second": {"about": "At 25, 100, 250 and 400 °C, for crossing one copy of that saddle from the site that its barrier counts from, by transition-state theory with no tunnelling or recrossing. Every method takes r²SCAN+rVV10's prefactors, which treat the adatom alone, on a held slab, as a quantum harmonic oscillator. The prefactors haven't been checked against measurements, and an error of 0.1 eV in a barrier changes a rate 49-fold at 25 °C and 5.6-fold at 400 °C.", "hopping, in the easiest direction": {"prefactor": "2.3e12, 2.3e12, 2.3e12, 2.3e12 (from vibrations of 2.6, 2.6 and 3.6 THz at the site, and 3.0 and 3.6 THz across the saddle)", "r²SCAN+rVV10": "1.1e4, 5.1e5, 4.1e7, 4.7e8", "PBEsol": "6.1e1, 8.2e3, 2.2e6, 4.8e7", "RPBE": "4.1e4, 1.5e6, 8.8e7, 8.5e8", "fastest_over_slowest": "6.7e2, 1.8e2, 41, 18"}, "exchange with a surface atom": {"prefactor": "2.3e12, 2.3e12, 2.3e12, 2.3e12 (assumed to be that for hopping in the easiest direction, so these rates may be tenfold off or more)", "r²SCAN+rVV10": "9.8e-5, 1.9e-1, 1.1e3, 1.3e5", "PBEsol": "1.6e-5, 4.4e-2, 3.8e2, 5.8e4", "RPBE": "4.6e-2, 2.6e1, 3.6e4, 2.0e6", "fastest_over_slowest": "2.9e3, 5.9e2, 94, 34"}}, "routes_in_r²SCAN+rVV10": {"barrier for hopping, in the easiest direction": "Routes of this height span the whole plane. On the corrected potential one of them has 2 moves, of 2.9 and 2.9 Å, and advances by (-2.5, -4.4) Å.", "barrier for exchange with a surface atom": "On the corrected potential the Cu atom that is pushed out ends 3.1 Å from where the adatom was."}, "sites_and_saddles_in_r²SCAN+rVV10": {"lowest site": {"place": "an fcc hollow (above no atom of the second layer)", "nearest_neighbours_A": "3 Cu at 2.46, 3 Sn at 2.92", "height_over_the_clean_slab's_outermost_atom_A": 1.13, "most_displaced_atom_of_the_slab": "Sn, by 0.39 Å", "adatom's_Bader_charge_e": 0.26, "adatom's_Hirshfeld_moment_muB": 1.95, "cell's_moment_muB": 2.22, "change_in_the_work_function_eV": -0.32, "atoms_around_the_adatom_A": "W 0.00 0.00 0.00; Cu 0.00 1.52 -1.93; Cu 1.32 -0.76 -1.93; Cu -1.32 -0.76 -1.93; Sn 2.44 1.41 -0.75; Sn -2.44 1.41 -0.75; Sn 0.00 -2.82 -0.75; Cu 1.28 0.74 -3.87; Cu -1.28 0.74 -3.87; Cu 0.00 -1.48 -3.87"}, "saddle of the hop": {"energy_over_the_lowest_site_eV": 0.493, "place": "the site atop an atom", "nearest_neighbours_A": "1 Cu at 2.34, 2 Sn at 2.78", "height_over_the_clean_slab's_outermost_atom_A": 1.31, "most_displaced_atom_of_the_slab": "Sn, by 0.41 Å", "adatom's_Bader_charge_e": 0.26, "adatom's_Hirshfeld_moment_muB": 3.09, "cell's_moment_muB": 3.13, "change_in_the_work_function_eV": -0.35, "adatom's_rough_share_of_the_motion_along_the_path": 0.92, "atoms_around_the_adatom_A": "W 0.00 0.00 0.00; Cu 0.00 0.00 -2.34; Sn 2.62 0.01 -0.92; Sn -2.62 0.01 -0.91; Cu 1.27 -2.08 -1.89; Cu -1.27 -2.08 -1.89; Cu 1.25 2.10 -1.89; Cu -1.26 2.10 -1.89"}, "saddle of the exchange": {"energy_over_the_lowest_site_eV": 0.969, "nearest_neighbours_A": "2 Cu at 2.44, 1 Cu at 2.46, 1 Sn at 2.83", "height_over_the_clean_slab's_outermost_atom_A": 1.16, "most_displaced_atom_of_the_slab": "Cu, by 1.23 Å, with its neighbours 2 Cu at 2.34, 1 W at 2.46, 2 Sn at 2.57 Å", "adatom's_Bader_charge_e": 0.3, "adatom's_Hirshfeld_moment_muB": 2.51, "cell's_moment_muB": 2.74, "change_in_the_work_function_eV": -0.28, "adatom's_rough_share_of_the_motion_along_the_path": 0.05, "atoms_around_the_adatom_A": "W 0.00 0.00 0.00; Cu 1.16 -0.82 -1.98; Cu -0.13 1.42 -1.98; Cu -2.02 -1.16 -0.79; Sn 2.35 1.36 -0.79; Sn -0.17 -2.94 -1.03; Sn -2.63 1.32 -1.03; Cu 3.58 -0.80 -1.83; Cu 1.10 3.50 -1.83; Cu 1.08 0.62 -3.93; Cu -1.48 0.60 -3.84; Cu -0.22 -1.58 -3.84"}, "end of the exchange": {"energy_over_the_lowest_site_eV": -1.458, "place": "in the place of the atom that it pushed out", "nearest_neighbours_A": "1 Cu at 2.48, 2 Cu at 2.54, 1 Cu at 2.55, 2 Cu at 2.57, 2 Cu at 2.58, 2 Sn at 2.71", "height_over_the_clean_slab's_outermost_atom_A": -0.64, "most_displaced_atom_of_the_slab": "Cu, by 2.51 Å, with its neighbours 2 Cu at 2.41, 1 W at 2.48 Å", "adatom's_Bader_charge_e": 0.4, "adatom's_Hirshfeld_moment_muB": 0.0, "change_in_the_work_function_eV": -0.36, "atoms_around_the_adatom_A": "W 0.00 0.00 0.00; Cu -1.40 -0.81 1.87; Cu 1.26 2.21 -0.01; Cu 2.54 -0.01 -0.01; Cu -1.25 -0.72 -2.10; Cu 0.00 1.48 -2.10; Cu 1.28 -0.74 -2.10; Cu -1.28 -2.24 -0.07; Cu -2.58 0.01 -0.07; Sn -1.27 2.25 0.81; Sn 1.31 -2.22 0.81; Cu 0.03 -2.89 -2.06; Cu -2.49 1.47 -2.06; Cu 2.53 1.46 -2.05"}, "other site 1": {"energy_over_the_lowest_site_eV": 0.063, "place": "an hcp hollow (above an atom of the second layer)", "nearest_neighbours_A": "3 Cu at 2.48, 3 Sn at 2.92", "height_over_the_clean_slab's_outermost_atom_A": 1.15, "most_displaced_atom_of_the_slab": "Sn, by 0.40 Å", "adatom's_Bader_charge_e": 0.26, "adatom's_Hirshfeld_moment_muB": 2.14, "cell's_moment_muB": 2.46, "change_in_the_work_function_eV": -0.3, "atoms_around_the_adatom_A": "W 0.00 0.00 0.00; Cu 1.32 0.76 -1.95; Cu -1.32 0.76 -1.95; Cu 0.00 -1.53 -1.95; Sn 2.44 -1.41 -0.76; Sn 0.00 2.82 -0.76; Sn -2.44 -1.41 -0.76; Cu 0.00 0.00 -3.92"}, "rearranged structure": {"energy_over_the_lowest_site_eV": -1.545, "nearest_neighbours_A": "3 Cu at 2.50, 4 Cu at 2.51, 2 Cu at 2.55, 1 Sn at 2.65", "height_over_the_clean_slab's_outermost_atom_A": -0.75, "most_displaced_atom_of_the_slab": "Sn, by 2.01 Å, with its neighbours 1 W at 2.65, 1 Cu at 2.70, 1 Cu at 2.72 Å", "adatom's_Bader_charge_e": 0.35, "adatom's_Hirshfeld_moment_muB": 0.0, "change_in_the_work_function_eV": 0.09, "atoms_around_the_adatom_A": "W 0.00 0.00 0.00; Cu -1.25 2.16 0.13; Cu 1.25 2.16 0.13; Cu 0.00 1.47 -2.03; Cu -2.50 -0.03 0.19; Cu 2.50 -0.03 0.18; Cu 1.29 -0.78 -2.00; Cu -1.29 -0.78 -2.01; Cu 1.28 -2.20 0.13; Cu -1.28 -2.20 0.12; Sn -0.03 -1.27 2.33; Cu 2.51 1.42 -1.94; Cu -2.52 1.42 -1.94; Cu 0.00 -2.93 -1.95"}}, "clean_surface": {"work_function_eV": {"r²SCAN+rVV10": 4.6, "PBEsol": 4.52, "RPBE": 4.28}}, "free_atom": {"moment_muB": {"r²SCAN+rVV10": 6.0, "PBEsol": 6.0, "RPBE": 6.0}, "note": "Each is that method's lowest state, while the real atom has 4 unpaired electrons (by ASE's table)."}, "notes_on_the_results": {"doubts": ["The search met a structure in which the atom has gone beneath the surface, or displaced or reacted with its atoms, and which is 1.54 eV lower in r²SCAN+rVV10. So any barriers are those of a metastable adatom, and the barrier to that structure, which wasn't calculated, may be lower.", "The methods give the adatom unlike spins at its lowest site, with 2.0 μB in r²SCAN+rVV10, 0.8 μB in PBEsol and 1.5 μB in RPBE."]}, "run_times": ["r²SCAN+rVV10 relaxation of a bulk metal in our DFT code (1 atoms): 8 s on 8 vCPUs (AMD EPYC).", "r²SCAN+rVV10 relaxation of a clean slab in our DFT code (64 atoms): 267 s on 16 vCPUs (AMD EPYC).", "search for sites and paths on the learned potential PET-MAD-S v1.6.0 (65 atoms): 495 s on 8 vCPUs (AMD EPYC).", "r²SCAN+rVV10 single points that steer the search in our DFT code, 8 runs (65 atoms): 70 to 391 s each on 16 vCPUs (AMD EPYC, Intel Xeon, Intel Xeon 6975P-C).", "search for sites and paths on the learned potential PET-OMat-S v1.0.0, corrected to the DFT points so far, 7 runs (65 atoms): 194 to 422 s each on 8 vCPUs (AMD EPYC).", "r²SCAN+rVV10 points that settle a minimum, and its search for lower states, in our DFT code, 4 runs (65 atoms): 629 to 730 s each on 16 vCPUs (AMD EPYC 9755, Intel Xeon, Intel Xeon 6975P-C).", "r²SCAN+rVV10 points that settle a saddle, and its search for lower states, in our DFT code, 3 runs (65 atoms): 486 to 648 s each on 16 vCPUs (AMD EPYC, Intel Xeon 6975P-C).", "r²SCAN+rVV10 single point of a clean slab, with the search for lower states, in our DFT code (64 atoms): 237 s on 16 vCPUs (AMD EPYC).", "r²SCAN+rVV10 states of a free atom in our DFT code (1 atoms): 31 s on 8 vCPUs (AMD EPYC).", "r²SCAN+rVV10 single points for the adatom's vibrations in our DFT code, 2 runs (65 atoms): 499 to 676 s each on 16 vCPUs (Intel Xeon, Intel Xeon 6975P-C).", "PBEsol relaxation of a bulk metal in our DFT code (1 atoms): 7 s on 8 vCPUs (AMD EPYC).", "PBEsol relaxation of a clean slab in our DFT code, 2 runs (64 atoms): 16 to 170 s each on 16 vCPUs (AMD EPYC).", "PBEsol single point of a clean slab, with the search for lower states, in our DFT code (64 atoms): 153 s on 16 vCPUs (AMD EPYC).", "PBEsol states of a free atom in our DFT code (1 atoms): 13 s on 8 vCPUs (AMD EPYC).", "PBEsol points that settle a minimum, and its search for lower states, in our DFT code, 2 runs (65 atoms): 639 to 1,046 s each on 16 vCPUs (Intel Xeon).", "PBEsol points that settle a saddle, and its search for lower states, in our DFT code, 2 runs (65 atoms): 416 to 479 s each on 16 vCPUs (Intel Xeon 6975P-C).", "RPBE relaxation of a bulk metal in our DFT code (1 atoms): 6 s on 8 vCPUs (AMD EPYC).", "RPBE relaxation of a clean slab in our DFT code, 2 runs (64 atoms): 17 to 249 s each on 16 vCPUs (AMD EPYC, Intel Xeon).", "RPBE single point of a clean slab, with the search for lower states, in our DFT code (64 atoms): 144 s on 16 vCPUs (AMD EPYC).", "RPBE states of a free atom in our DFT code (1 atoms): 13 s on 8 vCPUs (AMD EPYC).", "RPBE points that settle a minimum, and its search for lower states, in our DFT code, 2 runs (65 atoms): 438 to 842 s each on 16 vCPUs (AMD EPYC 9755, Intel Xeon).", "RPBE points that settle a saddle, and its search for lower states, in our DFT code, 2 runs (65 atoms): 538 to 1,264 s each on 16 vCPUs (AMD EPYC, Intel Xeon).", "r²SCAN+rVV10 points that settle a minimum, and its search for lower states, in our DFT code (65 atoms): 35 s on one H100.", "PBEsol points that settle a saddle, and its search for lower states, in our DFT code (65 atoms): 53 s on one H100.", "RPBE points that settle a saddle, and its search for lower states, in our DFT code (65 atoms): 41 s on one H100."]}